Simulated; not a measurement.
{"subject": "Diffusion of one Ag adatom at a close-packed step of Al(100)", "series": ["Adatoms at a close-packed step of Al(100), in which the adatom changes", "Ag adatoms at a close-packed step of metals' fcc (100) faces, in which the substrate's metal changes"], "substrate": "The cell has Al₈₀ and one adatom, in 11.28 × 12.93 Å at 84°, and is 23.8 Å high. It was cut from the fcc crystal (a = 3.990 Å in r²SCAN+rVV10), with close-packed rows along x, and its lowest 40 atoms are held. The slab is the vicinal (9 1 1) face, whose straight steps have no kinks and lie only four or five rows apart. The clean slab was relaxed in each semilocal method, also from one random shake, which found nothing lower by over 0.02 eV. No other reconstruction was tried, whatever the real face does.", "method": {"r²SCAN+rVV10": "Plane-wave PAW in the DFT code, with a cutoff of 450 eV (the middle of a smooth one), 3 × 3 k-points centred on Γ, Gaussian smearing of 0.15 eV extrapolated to zero, and a dipole correction. Sites and saddles were run without spin, unless a test of each found a lower magnetic state. Each site and saddle is converged to 0.03 eV/Å on DFT's own forces, and each saddle's DFT curvature along its path is negative or nearly zero, unless a doubt says otherwise. Forces had an SCF tolerance of 1e-6 eV an atom, which is looser than the default. Each energy had the default, and the program's search for lower electronic states.", "PBEsol": "Converged in the same way at its own lattice constant (+0.6%), with a cutoff of 420 eV. Its points began at r²SCAN+rVV10's, and it had no search of its own for other sites or paths.", "RPBE": "Converged in the same way at its own lattice constant (+1.9%), with a cutoff of 420 eV. Its points began at r²SCAN+rVV10's, and it had no search of its own for other sites or paths.", "search": "The learned potential PET-MAD-S v1.6.0, corrected to this case's 27 r²SCAN+rVV10 points, proposed the structures. From 20 unlike places it found 4 sites and traced 6 paths between sites, and 1 exchange with one surface atom, of which DFT followed the lowest if it came within about 0.6 eV of the hops. Every energy here is DFT's, but which sites a saddle joins, and the stability of each point in other directions, rest on that corrected potential.", "left_out": "The energies have no zero-point or thermal part, and no spin–orbit coupling. The cell is neutral, and the surface has no defects but those named."}, "known_errors": ["Against 5 measured barriers along steps, r²SCAN+rVV10's median error is 35% (0.27 eV), and against 10 measured Ehrlich–Schwoebel barriers it is 0.15 eV (120% of their mean size), with 0.68 eV the worst. PBEsol's are 39% and 136%, and RPBE's 30% and 98%. Always guessing the median measured value would err by 18% and 0.05 eV (44%), so both miss our marks. It was noticed afterwards that one measured descent probably counts from a trap at the step's brink. Counted so, r²SCAN+rVV10's median error falls to 0.10 eV (85%), which still misses. Real steps have kinks, at which descent can be easier. On flat faces, mostly of metals, r²SCAN+rVV10's barriers have a median error of 26% against 87 measurements, which misses our mark of 20%.", "Against 26 measured adsorption energies of metal atoms, nearly all on metals, r²SCAN+rVV10's median error is 26% (0.53 eV; always guessing the measured median gives 15%), and it binds too strongly in 21. That misses our mark of 10%.", "A harder search from other starts, begun on another potential, was made for 7 random cases of this sort (1 slower one had not ended, and may do worse). It changed none of 27 barriers by over 0.03 eV, and 1 more had a value in only one of the searches. Rearranged structures are only met by chance, and it met one over 0.1 eV below the usual search's lowest in none of those cases.", "In 4 random cases at steps, one more layer with a finer k-mesh and more vacuum changed barriers by a mean of 0.02 eV (4% of their mean size) and at most 0.05 eV, and adsorption energies by a mean of 0.01 eV (1% or less of their mean size) and at most 0.01 eV. It changed one case's Ehrlich–Schwoebel barriers by more, from +0.09 to -0.06 eV by a hop, and from -0.07 to -0.16 by exchange. Wider terraces weren't tried. "], "meanings": "An adsorption energy is from the clean slab and the free atom, and is negative where the atom binds. The terrace's hop runs along the step, between the first and second rows behind the edge's own. A barrier for descending counts from the lowest site at the brink, or from the terrace's if the brink has none. An Ehrlich–Schwoebel barrier is the descent's saddle less that of the terrace's hop. In an exchange the adatom takes the place of an atom of the edge, and pushes it out to the step's foot. Exchange on the terrace and along the foot isn't covered, though on some (100) faces it is the terrace's easier move.", "energies_eV": {"barrier for hopping on the terrace": {"r²SCAN+rVV10": 0.619, "PBEsol": 0.64, "RPBE": 0.463}, "barrier for hopping along the step's foot": {"r²SCAN+rVV10": 0.408, "PBEsol": 0.408, "RPBE": 0.322}, "barrier for descending by a hop": {"r²SCAN+rVV10": 0.726, "PBEsol": 0.751, "RPBE": 0.491}, "Ehrlich–Schwoebel barrier, by a hop": {"r²SCAN+rVV10": 0.108, "PBEsol": 0.109, "RPBE": 0.026}, "barrier for descending by exchange": {"r²SCAN+rVV10": 0.714, "PBEsol": 0.616, "RPBE": 0.706}, "Ehrlich–Schwoebel barrier, by exchange": {"r²SCAN+rVV10": 0.095, "PBEsol": -0.026, "RPBE": 0.241}, "energy at the step's foot, from the terrace": {"r²SCAN+rVV10": -0.196, "PBEsol": -0.199, "RPBE": -0.112}, "adsorption energy at the step's foot": {"r²SCAN+rVV10": -3.093, "PBEsol": -3.177, "RPBE": -2.227}}, "agreement_between_methods": ["The barrier for hopping along the step's foot spans 0.086 eV among these 3 methods, or 23% of their mean size.", "They disagree on the sign of the Ehrlich–Schwoebel barrier, by exchange.", "The adsorption energy at the step's foot spans 0.950 eV among these 3 methods, or 34% of their mean size.", "Of descent by a hop and descent by exchange, descent by a hop is lower in RPBE, while descent by exchange is lower in PBEsol, while the two lie within 0.02 eV in r²SCAN+rVV10."], "rates_per_second": {"about": "At 25, 100, 250 and 400 °C, for crossing one copy of that saddle from the site that its barrier counts from, by transition-state theory with no tunnelling or recrossing. Every method takes r²SCAN+rVV10's prefactors, which treat the adatom alone, on a held slab, as a quantum harmonic oscillator. The prefactors haven't been checked against measurements, and an error of 0.1 eV in a barrier changes a rate 49-fold at 25 °C and 5.6-fold at 400 °C.", "hopping on the terrace": {"prefactor": "2.9e12, 2.9e12, 2.9e12, 2.9e12 (from vibrations of 2.9, 2.9 and 3.3 THz at the site, and 2.5 and 3.7 THz across the saddle)", "r²SCAN+rVV10": "1.0e2, 1.3e4, 3.2e6, 6.7e7", "PBEsol": "4.4e1, 6.6e3, 2.0e6, 4.7e7", "RPBE": "4.3e4, 1.6e6, 1.0e8, 9.9e8", "fastest_over_slowest": "9.8e2, 2.5e2, 51, 21"}, "hopping along the step's foot": {"prefactor": "3.1e12, 3.1e12, 3.1e12, 3.1e12 (from vibrations of 2.6, 2.8 and 3.2 THz at the site, and 2.1 and 3.6 THz across the saddle)", "r²SCAN+rVV10": "3.9e5, 9.5e6, 3.6e8, 2.7e9", "PBEsol": "3.9e5, 9.5e6, 3.6e8, 2.7e9", "RPBE": "1.1e7, 1.4e8, 2.4e9, 1.2e10", "fastest_over_slowest": "28, 15, 6.7, 4.4"}, "descending by a hop": {"prefactor": "3.1e12, 3.1e12, 3.1e12, 3.0e12 (from vibrations of 2.8, 3.0 and 3.3 THz at the site, and 2.6 and 3.6 THz across the saddle)", "r²SCAN+rVV10": "1.6e0, 4.8e2, 3.1e5, 1.1e7", "PBEsol": "6.2e-1, 2.2e2, 1.8e5, 7.3e6", "RPBE": "1.5e4, 7.1e5, 5.7e7, 6.4e8", "fastest_over_slowest": "2.5e4, 3.2e3, 3.2e2, 88"}, "descending by exchange": {"prefactor": "2.9e12, 2.9e12, 2.9e12, 2.9e12 (assumed to be that for hopping on the terrace, so these rates may be tenfold off or more)", "r²SCAN+rVV10": "2.5e0, 6.6e2, 3.8e5, 1.3e7", "PBEsol": "1.1e2, 1.4e4, 3.4e6, 7.1e7", "RPBE": "3.4e0, 8.5e2, 4.6e5, 1.5e7", "fastest_over_slowest": "45, 21, 8.8, 5.4"}}, "sites_and_saddles_in_r²SCAN+rVV10": {"terrace site": {"nearest_neighbours_A": "2 Al at 2.58, 2 Al at 2.59", "distance_beyond_the_edge's_row_A": -4.14, "height_over_the_edge's_row_A": 1.52, "most_displaced_atom_of_the_slab": "Al, by 0.14 Å", "adatom's_Hirshfeld_moment_muB": 0.0, "change_in_the_work_function_eV": -0.13, "atoms_around_the_adatom_A": "Ag 0.00 0.00 0.00; Al 1.49 -1.23 -1.71; Al -1.49 -1.23 -1.72; Al 1.50 1.70 -1.24; Al -1.51 1.70 -1.24; Al 0.00 0.56 -3.46"}, "saddle on the terrace": {"energy_over_the_terrace_site_eV": 0.619, "nearest_neighbours_A": "2 Al at 2.50", "distance_beyond_the_edge's_row_A": -4.13, "height_over_the_edge's_row_A": 1.9, "most_displaced_atom_of_the_slab": "Al, by 0.19 Å", "adatom's_Hirshfeld_moment_muB": 0.0, "change_in_the_work_function_eV": -0.27, "adatom's_rough_share_of_the_motion_along_the_path": 0.94, "atoms_around_the_adatom_A": "Ag 0.00 0.00 0.00; Al 0.00 -1.22 -2.18; Al 0.00 1.83 -1.70; Al -2.83 1.66 -1.61; Al 2.84 1.66 -1.62; Al -2.83 -1.09 -2.06; Al 2.84 -1.10 -2.06; Al -1.41 0.62 -3.84; Al 1.41 0.61 -3.84"}, "site at the brink": {"energy_over_the_terrace_site_eV": 0.0, "nearest_neighbours_A": "2 Al at 2.57, 2 Al at 2.58", "distance_beyond_the_edge's_row_A": -1.31, "height_over_the_edge's_row_A": 1.5, "most_displaced_atom_of_the_slab": "Al, by 0.15 Å", "adatom's_Hirshfeld_moment_muB": 0.0, "change_in_the_work_function_eV": -0.15, "atoms_around_the_adatom_A": "Ag 0.00 0.00 0.00; Al -1.51 1.63 -1.30; Al 1.52 1.63 -1.30; Al -1.50 -1.27 -1.68; Al 1.50 -1.27 -1.68; Al 0.00 0.52 -3.45"}, "saddle of the descent by a hop": {"energy_over_the_terrace_site_eV": 0.726, "nearest_neighbours_A": "2 Al at 2.50", "distance_beyond_the_edge's_row_A": 0.93, "height_over_the_edge's_row_A": 1.72, "most_displaced_atom_of_the_slab": "Al, by 0.17 Å", "adatom's_Hirshfeld_moment_muB": 0.0, "change_in_the_work_function_eV": -0.29, "adatom's_rough_share_of_the_motion_along_the_path": 0.98, "atoms_around_the_adatom_A": "Ag 0.00 0.00 0.00; Al -1.57 -0.64 -1.84; Al 1.58 -0.64 -1.84; Al 0.00 1.15 -3.42; Al 1.41 -3.38 -2.23; Al -1.41 -3.39 -2.23; Al 0.00 -1.63 -3.98"}, "saddle of the descent by exchange": {"energy_over_the_terrace_site_eV": 0.714, "nearest_neighbours_A": "1 Al at 2.54, 1 Al at 2.58, 1 Al at 2.60, 1 Al at 2.69, 1 Al at 2.92", "distance_beyond_the_edge's_row_A": -0.6, "height_over_the_edge's_row_A": 0.46, "most_displaced_atom_of_the_slab": "Al, by 1.76 Å, with its neighbours 1 Al at 2.59, 1 Ag at 2.60, 1 Al at 2.73, 1 Al at 2.82 Å", "adatom's_Hirshfeld_moment_muB": 0.0, "change_in_the_work_function_eV": 0.0, "adatom's_rough_share_of_the_motion_along_the_path": 0.43, "atoms_around_the_adatom_A": "Ag 0.00 0.00 0.00; Al 2.40 0.75 -0.32; Al -0.89 -2.32 -0.71; Al -1.29 2.25 0.18; Al 0.69 -0.33 -2.58; Al 2.00 -2.00 -0.72; Al 0.63 2.43 -1.89; Al -2.11 -0.31 -2.45; Al -3.54 0.80 -0.34; Al -2.26 2.52 -2.21"}, "site at the step's foot": {"energy_over_the_terrace_site_eV": -0.196, "nearest_neighbours_A": "2 Al at 2.60, 2 Al at 2.66, 1 Al at 2.78", "distance_beyond_the_edge's_row_A": 2.84, "height_over_the_edge's_row_A": -0.35, "most_displaced_atom_of_the_slab": "Al, by 0.16 Å", "adatom's_Hirshfeld_moment_muB": 0.0, "change_in_the_work_function_eV": -0.07, "atoms_around_the_adatom_A": "Ag 0.00 0.00 0.00; Al 1.51 -1.10 -1.81; Al -1.52 -1.10 -1.81; Al -1.46 1.79 -1.32; Al 1.46 1.79 -1.32; Al 0.00 -2.78 -0.06; Al -0.01 0.68 -3.57; Al -2.85 -2.86 -0.10; Al 2.84 -2.87 -0.10"}, "saddle along the step's foot": {"energy_over_the_terrace_site_eV": 0.213, "nearest_neighbours_A": "1 Al at 2.48, 1 Al at 2.74, 1 Al at 2.75, 1 Al at 2.76", "distance_beyond_the_edge's_row_A": 2.44, "height_over_the_edge's_row_A": 0.1, "most_displaced_atom_of_the_slab": "Al, by 0.32 Å", "adatom's_Hirshfeld_moment_muB": 0.0, "change_in_the_work_function_eV": -0.09, "adatom's_rough_share_of_the_motion_along_the_path": 0.88, "atoms_around_the_adatom_A": "Ag 0.00 0.00 0.00; Al 0.01 -0.65 -2.39; Al 0.01 2.18 -1.66; Al -1.42 -2.31 -0.46; Al 1.44 -2.31 -0.46; Al -2.84 -0.56 -2.11; Al 2.86 -0.56 -2.11; Al -2.83 2.22 -1.73; Al 2.85 2.23 -1.73"}}, "clean_surface": {"work_function_eV": {"r²SCAN+rVV10": 4.39, "PBEsol": 4.31, "RPBE": 4.2}}, "free_atom": {"moment_muB": {"r²SCAN+rVV10": 1.0, "PBEsol": 1.0, "RPBE": 1.0}}, "run_times": ["r²SCAN+rVV10 relaxation of a bulk metal in the DFT code (1 atoms): 7 s on 8 vCPUs (AMD EPYC).", "r²SCAN+rVV10 relaxation of a clean slab (80 atoms): 227 s on 16 vCPUs (Intel Xeon 6975P-C).", "search for sites and paths on the learned potential PET-MAD-S v1.6.0 (81 atoms): 551 s on 8 vCPUs (AMD EPYC).", "r²SCAN+rVV10 single points that steer the search in the DFT code, 5 runs (81 atoms): 12 to 16 s each on one H100.", "search for sites and paths on the learned potential PET-MAD-S v1.6.0, corrected to the DFT points so far, 3 runs (81 atoms): 212 to 497 s each on 8 vCPUs (AMD EPYC, Intel Xeon).", "r²SCAN+rVV10 points that settle a minimum, and its search for lower states, in the DFT code, 3 runs (81 atoms): 25 to 34 s each on one H100.", "r²SCAN+rVV10 points that settle a saddle, and its search for lower states, in the DFT code, 4 runs (81 atoms): 25 to 39 s each on one H100.", "r²SCAN+rVV10 single point of a clean slab, with the search for lower states, in the DFT code (80 atoms): 194 s on 16 vCPUs (Intel Xeon).", "r²SCAN+rVV10 states of a free atom in the DFT code (1 atoms): 28 s on 8 vCPUs (AMD EPYC).", "r²SCAN+rVV10 single points for the adatom's vibrations in the DFT code, 6 runs (81 atoms): 18 to 26 s each on one H100.", "PBEsol relaxation of a bulk metal in the DFT code (1 atoms): 5 s on 8 vCPUs (AMD EPYC).", "PBEsol relaxation of a clean slab, 2 runs (80 atoms): 22 to 77 s each on 16 vCPUs (Intel Xeon).", "PBEsol single point of a clean slab, with the search for lower states, in the DFT code (80 atoms): 128 s on 16 vCPUs (Intel Xeon).", "PBEsol states of a free atom in the DFT code (1 atoms): 9 s on 8 vCPUs (AMD EPYC).", "PBEsol points that settle a minimum, and its search for lower states, in the DFT code, 3 runs (81 atoms): 21 to 39 s each on one H100.", "PBEsol points that settle a saddle, and its search for lower states, in the DFT code, 4 runs (81 atoms): 22 to 44 s each on one H100.", "RPBE relaxation of a bulk metal in the DFT code (1 atoms): 6 s on 8 vCPUs (AMD EPYC).", "RPBE relaxation of a clean slab, 2 runs (80 atoms): 27 to 114 s each on 16 vCPUs (Intel Xeon, Intel Xeon 6975P-C).", "RPBE single point of a clean slab, with the search for lower states, in the DFT code (80 atoms): 258 s on 16 vCPUs (AMD EPYC 9755).", "RPBE states of a free atom in the DFT code (1 atoms): 10 s on 8 vCPUs (AMD EPYC).", "RPBE points that settle a minimum, and its search for lower states, in the DFT code, 3 runs (81 atoms): 24 to 40 s each on one H100.", "RPBE points that settle a saddle, and its search for lower states, in the DFT code, 4 runs (81 atoms): 22 to 40 s each on one H100."]}